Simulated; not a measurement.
{"formula": "TlMnNpBr6", "space_group": "P-31c", "property": "band gap", "method": {"name": "HSE06, without phonons or spin–orbit coupling", "program": "dft", "known_error": "We have no test on such magnets, and in our tests on four magnetic dioxides of actinides HSE06 missed the measured gap by 0.3 eV on average."}, "notes": ["Spin–orbit coupling, which is left out, may narrow this gap.", "In our tests on 202 insulators with thallium, it took 0.15 eV off the gap in the median, and up to 1.0.", "HSE06's band edges were sought on its k-mesh, at points where the ground state's bands lie at or near their edges, and where its own levels pointed to a narrower gap. So a place that symmetry doesn't fix is usually taken from those bands, and is only rough.", "Excitations within a partly filled d shell can absorb light far below this gap.", "Coordinates of k are in the reciprocal axes of the conventional cell.", "The remaining notes are on the crystal's structure and ground state.", "A partly filled 5f shell has several states in r²SCAN, and a calculation can end in one that is up to 0.1 eV per atom above the lowest, with another gap and another ranking of the magnetic orders.", "The ground state's moments on neptunium are the spins alone, without the orbital moments that spin–orbit coupling brings. The real moments on neptunium, and their order, may be quite different, or they may vanish.", "r²SCAN puts the filled 5f levels of neptunium too high and the empty ones too low, so the real gap may be much wider than r²SCAN's, as it was by 1.5 to 2 eV in our tests of three dioxides.", "r²SCAN+U+rVV10 can choose the wrong magnetic order, or give one to a crystal that really has none."], "caution": "Some of these results are doubtful; see the notes after them.", "values": {"band_gap_eV": 3.69, "gap_type": "indirect", "valence_top_at": "Γ", "conduction_bottom_at": "K", "least_direct_gap_eV": 3.75, "least_direct_gap_at": "near k = (0.33, 0, 0)", "band_gap_with_spin_orbit_eV": null, "sizes_of_the_largest_moments_within_atomic_spheres_μB": {"Mn": 4.56, "Np": 3.77}}, "structure": {"cell": {"a": 7.279, "c": 13.653}, "sites": [["Tl", "2b", 0, 0, 0], ["Mn", "2c", "1/3", "2/3", 0.25], ["Np", "2d", "2/3", "1/3", 0.25], ["Br", "12i", 0.0212, 0.3803, 0.1339]], "relaxed_in": "r²SCAN+U+rVV10 (U = 1.7 eV on Mn)", "starting_structure": "a calculated one from the Alexandria database"}, "ground_state": {"method": "r²SCAN+U+rVV10", "program": "dft", "energy_above_hull_meV_per_atom": 75, "band_gap_eV": 1.96, "band_gap_with_spin_orbit_eV": 1.8, "magnetic_order": "antiferromagnetic", "kind_of_order_is_decided_in_this_method": false}, "notes_on_the_results": {"notes": ["HSE06's state is the lower of two that were found with the d or f orbitals filled differently, by 6 meV per atom.", "HSE06 with spin–orbit coupling isn't set up here for magnets. The change that the coupling makes in r²SCAN+U+rVV10 would leave a gap of 3.53 eV, but what it does to this partly filled shell there needn't hold in HSE06.", "The remaining notes are on the crystal's structure and ground state.", "The magnetic order is undecided, since the lowest states are too close to rank with confidence.", "A run with spin–orbit coupling can settle in several states, so it was started both afresh and from the saved density of a run without the coupling. The start from the density gives the values with the coupling, since it ended 318 meV per Np atom below the fresh start, which had a gap of 0.38 eV. These starts can't rule out a still lower state. Each run that read the density was on the DFT code, and its time includes a repeat of the run that saved it."]}, "run_times": {"this_property": ["HSE06 single point with band energies (18 atoms, 18 k-points, bands at 3 k-points, spin-polarised): 10 min on 16 vCPUs (Intel Xeon).", "HSE06 single point with band energies (18 atoms, 18 k-points, bands at 3 k-points, spin-polarised): 10 min on 32 vCPUs (Intel Xeon).", "PBEsol+U single point, 2 runs (18 atoms, 2×2×2 k-mesh, spin-polarised): 50 s to 3.3 min each on 4 vCPUs (Intel Xeon).", "PBEsol+U search for the lowest filling of the orbitals (18 atoms, 2×2×2 k-mesh, spin-polarised, light settings): 18 min on 4 vCPUs (Intel Xeon).", "Together these used 9.7 vCPU-hours."]}}